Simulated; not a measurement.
{"formula": "NiIn(BO3)2", "space_group": "P-1", "property": "band gap and magnetic moments under pressure", "method": {"name": "r²SCAN+U (U = 2.4 eV on Ni), from cells of slightly less and more volume with the shape and atoms relaxed, at 0 K", "program": "dft", "known_error": "In our tests of r²SCAN on nine mostly stiff crystals without moments, the gap's dE/d ln V was on average 1.0 eV from the measured one and its dE/dP 7 meV per GPa, though a soft crystal's error per GPa can be many times that, and those tests say nothing of a magnet's slopes."}, "notes": ["The remaining notes are on the crystal's structure and ground state.", "In our tests on oxides, the gap in r²SCAN with a U missed measured ones by 0.5 eV on average, and was about as often too wide as too narrow.", "r²SCAN+U can choose the wrong magnetic order, or give one to a crystal that really has none.", "With a U, an order of the d orbitals can distort a crystal far more than it really does."], "structure": {"cell": {"a": 4.61, "b": 4.672, "c": 5.579, "alpha": 90.05, "beta": 113.81, "gamma": 118.19}, "sites": [["Ni", "1a", 0, 0, 0], ["In", "1g", 0, 0.5, 0.5], ["B", "2i", 0.4955, 0.7519, 0.2261], ["O", "2i", 0.2046, 0.966, 0.7706], ["O", "2i", 0.2102, 0.7757, 0.2311], ["O", "2i", 0.4862, 0.4578, 0.2432]], "relaxed_in": "r²SCAN+U (U = 2.4 eV on Ni)", "starting_structure": "a calculated one from the Alexandria database"}, "values": {"gap_slope_with_pressure_meV_per_GPa": 23.7, "gap_slope_with_log_volume_eV": -3.71, "least_direct_gap_slope_with_log_volume_eV": -2.96, "log_moment_slope_with_log_volume": 2.27, "hydrostatic_bulk_modulus_GPa": 157}, "ground_state": {"method": "r²SCAN+U", "program": "dft", "energy_above_hull_meV_per_atom": 58, "band_gap_eV": 0.55, "magnetic_order": "antiferromagnetic"}, "notes_on_the_results": {"notes": ["With 2% less and more volume (steps of 0.02 in ln V), and the shape and atoms relaxed, in the same magnetic order, the pressure changes by +3.32 and −2.94 GPa, which is a bulk modulus of 157 GPa. Each 1% of volume changes a by 0.20%, b by 0.23% and c by 0.47%, and the angles too.", "The r²SCAN+U gap changes by +73 meV when squeezed and by −76 meV when stretched, so dE/d ln V is −3.71 eV and dE/dP is 23.7 meV per GPa.", "The least direct gap changes by +60 meV when squeezed and by −59 meV when stretched, so its dE/d ln V is −2.96 eV and its dE/dP is 18.9 meV per GPa.", "The integral of the spin density's size, which is 0.16 μB per atom, changes by −4.31% when squeezed and by +4.76% when stretched, so d ln m/d ln V is 2.27.", "The remaining notes are on the crystal's structure and ground state.", "The crystal's relaxation began in space group R-3 with 10 atoms in the primitive cell, and didn't keep that symmetry."]}, "run_times": {"this_property": ["r²SCAN+U relaxation in a fixed cell, 11 runs (20 atoms, 216 k-points, spin-polarised): from 33 s (2 steps) to 53 s (5 steps) on 16 vCPUs (AMD EPYC), summing to 8.3 min.", "r²SCAN+U single point with band energies, 3 runs (20 atoms, 216 k-points, bands at 88 k-points, spin-polarised): 24 to 40 s each on 16 vCPUs (AMD EPYC), summing to 1.7 min.", "Together these used 2.7 vCPU-hours."]}}